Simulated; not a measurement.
{"formula": "Zr5RuRh2", "space_group": "Pbam", "property": "Mössbauer parameters", "of": {"nucleus": "99Ru"}, "method": {"name": "r²SCAN", "program": "dft", "known_error": "In our tests its isomer shifts missed 11 measured ones by 0.06 mm/s on average, of a range of 1.9."}, "notes": ["The parameters are for atoms at rest. Velocities are for the γ ray of 89.4 keV. The coupling is eQVzz, for the excited level's tabulated quadrupole moment Q of +231 mb (Stone, IAEA, INDC(NDS)-0833, 2021).", "The isomer shift is against Ru metal, from the density at the nucleus by a straight line that is fitted to the measured shifts of 11 sites. Four of those are complex ions, which we calculated in salts of our own choice. We haven't compared this nucleus's calculated couplings with measured ones."], "values": {"sites": {"Ru": {"isomer_shift_mm_per_s": 0.04, "quadrupole_coupling_mm_per_s": -0.21, "Vzz_1e21_V_per_m2": -2.71, "asymmetry": 0.16, "Vzz_axis": "at 41° to its shortest bond (to Zr)"}}}, "structure": {"cell": {"a": 5.709, "b": 11.432, "c": 4.582}, "sites": [["Zr", "2a", 0, 0, 0], ["Zr", "4g", 0.1501, 0.2664, 0], ["Zr", "4h", 0.1582, 0.62, 0.5], ["Ru", "2c", 0, 0.5, 0], ["Rh", "4h", 0.1604, 0.8868, 0.5]], "relaxed_in": "r²SCAN", "starting_structure": "a calculated one from the Alexandria database"}, "ground_state": {"method": "r²SCAN", "program": "dft", "energy_above_hull_meV_per_atom": 80, "magnetic_order": "none"}, "notes_on_the_results": {"notes": ["By Löwdin's projections, Ru's d orbitals hold 7.41 electrons, and dxy + dx²−y² − (dxz + dyz)/2 − dz² is +0.01, with z along the axis of Vzz. These counts move charge from anions to cations, so they compare only between sites with like neighbours, and to about 0.03 electron. A positive imbalance makes Vzz more positive, but uneven p orbitals, which aren't counted, often outweigh it."]}, "run_times": {"this_property": ["r²SCAN single point with electric field gradients, 2 runs (16 atoms): 25 s (288 k-points) and 38 s (640 k-points) on 16 vCPUs (Intel Xeon).", "r²SCAN single point (16 atoms, 288 k-points): 24 s on 16 vCPUs (Intel Xeon).", "Together these used 23 vCPU-minutes."]}}